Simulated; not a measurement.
{"material": "amorphous Hf₅₃Ba₃₅Zr₁₂ oxide", "nominal_atomic_percent": {"Ba": 13.21, "Hf": 20.0, "O": 62.26, "Zr": 4.53}, "how_its_cells_were_made": "The learned potential PET-MAD-S 1.6 cooled 6 melts of about 100 atoms (starting temperature 4200 to 4500 K) at 92 to 99 K/ps, with its pressure corrected to DFT's, to 45% of their starting temperature, and then to 300 K in a few ps. VASP, in r²SCAN+rVV10 without spin, then relaxed each glass's atoms and volume at 0 K. Springs kept the hot anions from pairing. So fast a quench leaves more disorder than a real glass has, and the composition may really crystallise or unmix.", "cell": "Number 4 of 6. One cell's values scatter about the glass's.", "atoms_in_the_cell": {"Ba": 14, "Hf": 20, "O": 62, "Zr": 4}, "structure": {"method": "A learned potential's quench, last relaxed in r²SCAN+rVV10 by our DFT code.", "cubic_cell_side_angstrom": 11.663, "positions_angstrom": {"Ba": [[8.69, 1.6, 4.59], [3.81, 6.15, 0.24], [6.93, 4.58, 5.8], [4.87, 10.75, 1.88], [9.09, 3.39, 9.91], [2.71, 10.55, 6.12], [10.26, 10.47, 7.19], [9.5, 5.2, 2.26], [8.64, 6.87, 8.8], [1.64, 9.36, 0.91], [0.92, 0.76, 3.3], [1.54, 3.95, 9.77], [1.84, 7.9, 8.55], [6.14, 3.71, 1.92]], "Hf": [[9.01, 1.15, 1.15], [5.5, 2.43, 10.17], [1.3, 4.51, 2.6], [6.93, 10.17, 4.83], [5.25, 7.87, 6.47], [9.73, 9.72, 2.46], [5.03, 9.36, 9.78], [3.42, 2.8, 6.73], [7.37, 7.61, 0.27], [0.33, 1.87, 7.13], [2.75, 0.07, 9.53], [6.57, 7.33, 3.34], [6.02, 11.62, 7.48], [3.12, 1.8, 0.7], [10.08, 9.59, 10.94], [11.48, 4.54, 5.6], [4.95, 5.09, 8.52], [11.46, 0.66, 10.38], [4.72, 1.46, 4.2], [7.5, 11.21, 10.44]], "O": [[0.24, 0.41, 5.89], [0.06, 9.8, 3.06], [0.24, 5.56, 1.35], [11.45, 10.87, 0.09], [5.69, 9.09, 3.55], [8.0, 6.07, 4.05], [7.12, 8.06, 5.42], [8.89, 9.65, 4.32], [2.44, 7.97, 3.23], [6.13, 6.47, 1.59], [7.37, 1.44, 11.51], [6.22, 6.39, 7.56], [9.36, 8.27, 6.99], [8.55, 2.73, 2.22], [4.2, 0.94, 10.75], [5.23, 6.4, 4.6], [1.67, 2.92, 1.57], [3.36, 5.74, 9.37], [2.28, 1.43, 7.81], [4.92, 1.39, 6.4], [11.44, 3.79, 3.75], [1.22, 5.88, 4.6], [6.41, 0.12, 3.79], [9.82, 0.14, 2.74], [5.99, 10.37, 11.33], [4.5, 1.78, 2.19], [9.57, 11.26, 9.77], [10.94, 5.21, 9.97], [11.03, 1.98, 8.85], [8.0, 8.34, 2.06], [3.17, 5.22, 2.68], [4.28, 3.06, 8.73], [3.48, 11.55, 4.1], [1.31, 3.72, 6.84], [8.69, 6.21, 11.54], [6.7, 10.18, 8.82], [0.57, 8.85, 5.97], [10.48, 2.92, 6.22], [10.88, 8.17, 9.81], [5.46, 9.94, 6.25], [8.72, 10.75, 0.67], [10.55, 8.39, 0.87], [6.23, 2.89, 4.26], [3.09, 2.6, 4.8], [7.67, 11.48, 6.3], [9.99, 5.74, 6.02], [2.5, 0.06, 1.31], [3.14, 9.84, 10.39], [4.38, 3.44, 11.58], [3.33, 7.71, 5.93], [1.64, 1.5, 10.69], [1.48, 7.06, 11.04], [4.43, 8.25, 8.25], [4.23, 11.09, 8.37], [6.71, 1.11, 9.05], [6.49, 4.19, 9.61], [5.66, 7.67, 10.77], [0.85, 11.09, 9.06], [4.31, 4.61, 6.67], [8.21, 8.89, 10.58], [10.44, 7.51, 3.67], [10.36, 1.92, 11.62]], "Zr": [[0.59, 8.19, 4.19], [11.26, 6.67, 11.28], [9.13, 7.5, 5.24], [3.22, 6.47, 4.31]]}}, "density": {"method": "The volume that VASP's r²SCAN+rVV10 gave after the learned potential's quench.", "known_error": "It was 4% from the measured density (root mean square) in 45 oxide glasses and dense films.", "g_per_cm3": 7.17}, "thermal_conductivity": {"method": "Calculated by the harmonic theory of Allen and Feldman, in r²SCAN+rVV10 without spin, by our plane-wave PAW DFT code. That relaxed the cell's atoms again at its volume, to 0.003 eV/Å, and found its force constants by perturbation theory, at 500 eV and Γ. They were interpolated to 4×4×4 wavevectors, with the long-ranged forces of the Born charges. A mode's diffusivity sums its couplings to the others by the heat flux, and we gave that sum's delta function a Gaussian's standard deviation of 0.91 meV, which is four spacings of the lower half of the modes. The modes have Bose–Einstein statistics, and the structure is frozen at every temperature. Anharmonicity, the long free paths of sound waves, any electrons' heat and a film's interfaces are left out.", "known_error": "It usually reads low, and it failed its check on films. For about 55 bulk oxide glasses at room temperature, it gave a median 0.8 of the measured value, and 0.65 to 1.1 for eight in ten. About a quarter of those were measured as diffusivities, which we multiplied by our own heat capacities. For 19 oxide and nitride films the median was 0.8 too, but that range was 0.5 to 1.6, and it predicted the changes between one laboratory's films no better than assuming none. In–Zn and In–Ga–Zn oxides read 0.45 to 0.75, and no oxide of Hf or Zr could be checked. Other temperatures are nearly unchecked, and the cold values can be much lower still, as Si₃N₄'s was at 100 K.", "at_300_k_w_per_m_k": 0.582, "along_x_y_and_z_at_300_k_w_per_m_k": [0.565, 0.573, 0.606], "by_temperature_w_per_m_k": {"100 K": 0.336, "150 K": 0.43, "200 K": 0.499, "250 K": 0.547, "300 K": 0.582, "400 K": 0.623, "500 K": 0.646, "600 K": 0.659}}, "dielectric_response": {"method": "Perturbation theory in r²SCAN+rVV10 by our DFT code, on a shifted 2×2×2 mesh, with the ions' part from the harmonic modes at Γ. One soft mode can dominate that part in a cell.", "known_error": "These weren't themselves checked against measurements. In 356 oxide cells both constants were a median 2% above those of a method in VASP, whose static constant erred by about 25% against measured oxides. That one was 1.6 to 1.8 times too high for five of nine films with much La or Zr, and only 0.4 to 0.6 of the four highest measured constants, those of Nb₂O₅, SrTa₂O₆, LaLuO₃ and a bismuth borate.", "electronic_dielectric_constant": 3.82, "static_dielectric_constant": 18.4, "mean_born_charges_e": {"Ba": 2.79, "Hf": 4.57, "O": -2.4, "Zr": 4.61}}, "run_times": ["r²SCAN+rVV10 relaxation, perturbation theory with a field and Allen–Feldman sums in our DFT code (100 atoms): 1,103 s on 16 vCPUs (Intel Xeon)."]}